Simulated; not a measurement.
{"formula": "Mn2WAl", "space_group": "Fm-3m", "property": "optical response and colour of a metal", "method": {"name": "r²SCAN", "program": "dft", "known_error": "In our tests on 21 metals, its reflectance near 633 nm missed the measured one by 4 percentage points in the median, but by 19 to 28 in copper, TiN and AuAl₂, and in an earlier test by 38 in VN."}, "notes": ["The spectrum is that of independent particles, without local fields or spin–orbit coupling. The free electrons' damping isn't calculated, but taken as 0.1 eV. The transitions between bands are smeared by 0.1 eV, and their lifetimes, which would smooth peaks and dips, are left out.", "A reflectance is a flat surface's at normal incidence, and the colour is that of its mirror reflection in daylight. They and ε are means over polarisations. The film is free-standing and has that mean ε, and the sunlight is AM1.5G. The sphere is far smaller than the wavelength, and a value for a range is a mean over photon energy. The dip is the lowest clear local minimum from 390 to 750 nm, and its place is only rough.", "These are the figures of the magnetic order that is given, and can change much with that order. The plasma energy and colour can be far off if the moments are false.", "The lowest plasmon is taken as the first energy at which ε₁ rises through zero with an ε₂ under 2, or under 5 if that zero is sharp. The strongest peak of energy loss can lie far higher. Over 8 eV ε₁ often grazes zero, so the plasmon can be many eV wide, and another zero could have counted. Its energy hasn't been tested against measurement.", "The remaining notes are on the crystal's structure and ground state.", "The magnetic orders were compared without spin–orbit coupling, which is strong on W, and can change which is lowest.", "r²SCAN can give a metal moments that are too large, or that the real one lacks, and can choose the wrong order.", "r²SCAN's large moments on Mn made several metals' volumes over 5% too large in our tests."], "values": {"unscreened_plasma_energy_of_free_electrons_eV": 3.35, "lowest_plasmon_eV": 18.17, "interband_onset_eV": null, "reflectance_percent": {"450 nm": 49, "550 nm": 45, "633 nm": 48, "650 nm": 48}, "permittivity_at_633_nm": {"ε1": 8.5, "ε2": 19}, "dip_in_reflectance": {"wavelength_nm": 500, "reflectance_percent": 43}, "interband_ε2": {"0.5 eV": 21, "0.75 eV": 24, "1 eV": 24, "1.25 eV": 25, "1.5 eV": 21, "2 eV": 19, "3 eV": 21, "5 eV": 11}, "colour_CIELAB": {"L*": 74, "a*": 4, "b*": -2, "C*": 5}, "sunlight_absorbed_by_an_opaque_piece_percent": 50, "daylight_through_a_10_nm_film_percent": 26, "absorption_of_a_small_sphere_in_water_um2_per_um3": {"400 to 700 nm": 9.8, "700 to 1350 nm": 4.6}, "mean_interband_ε2_from_800_to_2500_nm": 24}, "structure": {"cell": {"a": 6.11}, "sites": [["Mn", "8c", 0.25, 0.25, 0.25], ["W", "4a", 0, 0, 0], ["Al", "4b", 0.5, 0.5, 0.5]], "relaxed_in": "r²SCAN", "starting_structure": "a calculated one from the Open Quantum Materials Database"}, "ground_state": {"method": "r²SCAN", "program": "dft", "energy_above_hull_meV_per_atom": 93, "magnetic_order": "ferrimagnetic"}, "notes_on_the_results": {"notes": ["The DFT code found the electrons' ground state again for the spectrum, with its own PAW datasets, at the structure that an earlier build had relaxed. Since the spectrum nears the absorption edge of a shell in those datasets' cores, the DFT code then generated new datasets on the fly, with more valence electrons, and repeated the SCF. The spectrum is from those. The spectrum's ε₁ includes, at each photon energy, the part from the empty bands above those that are summed, and from the atoms' cores where their datasets allow that.", "The mean ε₁ first rises through zero at 0.55 eV, but with an ε₂ of 29 that is too damped to count as a plasmon. The lowest zero that is sharp, or has little loss, is the plasmon at 18.17 eV.", "Up to 8 eV, the mean ε₂ of the transitions between bands has local peaks of 25 at 0.9 eV and 21 at 3.0 eV. It is already over 1 at 0.3 eV, the lowest energy that is looked at, so no onset is given. A clear window, in which it stays under 1 just above the plasmon, is looked for only where the plasmon lies under 5 eV.", "The absorption of a small sphere of it in water has no strong, clear peak between 0.5 and 5 eV, but rises to 48 μm² per μm³ by 5 eV. The sphere's plasmon needs ε₁ near −3.5 and a small ε₂.", "ε₁ only grazes zero at the plasmon of 18.17 eV, so a small change in ε₁ would remove that crossing. At energies just above the plasmon it stays under 0.03, and it turns negative again at 18.42 eV. Its widest positive stretch after that is from 19.77 eV to the spectrum's end, at 24.00 eV."]}, "run_times": {"this_property": ["r²SCAN single point with independent-particle optics (4 atoms, 15×15×15 k-mesh, 34 empty bands, k·p interpolation between the k-points, spin-polarised): 39 s on 16 vCPUs (Intel Xeon)."]}}